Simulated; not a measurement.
{"formula": "Ba2Ag8S7", "space_group": "Pmn2_1", "property": "electric field gradients and quadrupole couplings", "method": {"name": "r²SCAN", "program": "dft", "known_error": "In our tests on 74 crystals, 83 quadrupole couplings of various elements lay typically 10% from the measured ones, and within 25% four times in five, though small ones can be far off."}, "notes": ["The gradients are for atoms at rest. Vzz is the tensor's principal value of largest size. A coupling is the size of eQVzz/h, for the isotope's tabulated quadrupole moment Q (Stone, IAEA, INDC(NDS)-0833, 2021). A site's number counts its element's sites in the structure's order.", "The remaining notes are on the crystal's structure and ground state.", "r²SCAN puts Cu's and Ag's filled d levels too high, so such a compound's gap is typically 0.6 to 1.1 eV too narrow, and can close."], "caution": "Some of these results are doubtful; see the notes after them.", "values": {"sites": {"Ag1": {"Vzz_1e21_V_per_m2": -16.3, "asymmetry": 0.08}, "Ag2": {"Vzz_1e21_V_per_m2": -13.5, "asymmetry": 0.45}, "Ag3": {"Vzz_1e21_V_per_m2": 13.3, "asymmetry": 0.41}, "Ag4": {"Vzz_1e21_V_per_m2": 11.5, "asymmetry": 0.34}, "Ag5": {"Vzz_1e21_V_per_m2": -14.6, "asymmetry": 0.18}, "Ba": {"Vzz_1e21_V_per_m2": -3.08, "asymmetry": 0.41, "isotope": "137Ba", "quadrupole_coupling_size_MHz": 17.5, "highest_NQR_line_MHz": 9.01}, "S1": {"Vzz_1e21_V_per_m2": 25.7, "asymmetry": 0.09, "Vzz_axis": "along b (towards a neighbouring S)", "isotope": "33S", "quadrupole_coupling_size_MHz": 43.2, "highest_NQR_line_MHz": 21.6}, "S2": {"Vzz_1e21_V_per_m2": 24.8, "asymmetry": 0.02, "Vzz_axis": "along b (towards a neighbouring S)", "isotope": "33S", "quadrupole_coupling_size_MHz": 41.7, "highest_NQR_line_MHz": 20.8}, "S3": {"Vzz_1e21_V_per_m2": -2.45, "asymmetry": 0.62, "Vzz_axis": "along c", "isotope": "33S", "quadrupole_coupling_size_MHz": 4.11, "highest_NQR_line_MHz": 2.18}, "S4": {"Vzz_1e21_V_per_m2": 1.73, "asymmetry": 0.94, "Vzz_axis": "towards a neighbouring Ag", "isotope": "33S", "quadrupole_coupling_size_MHz": 2.91, "highest_NQR_line_MHz": 1.66}, "S5": {"Vzz_1e21_V_per_m2": -5.34, "asymmetry": 0.25, "Vzz_axis": "at 74° to its shortest bond (to Ag)", "isotope": "33S", "quadrupole_coupling_size_MHz": 8.97, "highest_NQR_line_MHz": 4.53}}}, "structure": {"cell": {"a": 15.864, "b": 10.864, "c": 4.422}, "sites": [["Ag", "2a", 0, 0.08, 0], ["Ag", "2a", 0, 0.7053, 0.0966], ["Ag", "4b", 0.1065, 0.9837, 0.4936], ["Ag", "4b", 0.1454, 0.7017, 0.4845], ["Ag", "4b", 0.212, 0.8708, 0.9923], ["Ba", "4b", 0.1363, 0.3807, 0.9887], ["S", "2a", 0, 0.2996, 0.4828], ["S", "2a", 0, 0.4973, 0.4909], ["S", "2a", 0, 0.8066, 0.6046], ["S", "4b", 0.1539, 0.0814, 0.0031], ["S", "4b", 0.2209, 0.6464, 0.9913]], "relaxed_in": "r²SCAN", "starting_structure": "a calculated one from the Materials Project"}, "ground_state": {"method": "r²SCAN", "program": "dft", "energy_above_hull_meV_per_atom": 0, "magnetic_order": "none"}, "notes_on_the_results": {"notes": ["By Löwdin's projections, S1's p orbital along the axis of Vzz holds 1.08 electrons, and the two across it 1.71 each on average; S2's p orbital along the axis of Vzz holds 1.08 electrons, and the two across it 1.72 each on average; S5's p orbital along the axis of Vzz holds 1.70 electrons, and the two across it 1.60 each on average. These counts move charge from anions to cations, so they compare only between sites with like neighbours, and to about 0.03 electron. In our tests such counts followed large changes of a gradient, but not always those of about 10%.", "Where the asymmetry is near 1, Vzz's sign and axis say little."]}, "run_times": {"this_property": ["r²SCAN single point with electric field gradients (34 atoms, 60 k-points): 39 s on 16 vCPUs (AMD EPYC).", "r²SCAN single point (34 atoms, 60 k-points): 35 s on 16 vCPUs (AMD EPYC).", "Together these used 20 vCPU-minutes."]}}